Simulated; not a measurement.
{"formula": "Sc2O3", "space_group": "Ia-3", "property": "doping limits", "method": {"name": "r²SCAN supercells of the charged native defects, at one k-point, corrected for their size, and set against HSE06's band edges, with the energies of some that come near setting a limit from a larger supercell of 160 atoms", "program": "VASP 6.6.1, with our DFT code for the band edges and the permittivity, and pydefect 0.10.1 for the correction", "known_error": "Where two crystals' limits differed by 0.75 eV or more, the one with the lower value had reached the higher measured carrier density in 26 of 26 p-type pairs, mostly against three oxides, and 36 of 47 n-type ones, and in wide gaps the limits can be too hopeful by 0.7 eV or more."}, "notes": ["The limits are from vacancies of Sc and O; interstitial Sc and O; the antisites O on Sc and Sc on O. Net charges are in brackets, with any spin. With its electrons paired, each is taken at its usual charges, or, if it has none, at growing charges of both signs, up to one that is too great for it, and beyond 4 only as far as its ions' full charges lead. Unpaired electrons are tried where one of those states has a level for them. A listed state needn't be the defect's stable one anywhere in the gap, and at a high charge may include carriers that the host traps beside it. The supercell has 80 atoms, and its images lie 9.8 Å apart. There, at one mean-value k-point, away from Γ, VASP relaxed 58 defect structures with PBEsol, and then, with r²SCAN, each defect's best at each charge that it held. A relaxation stops, often at its first step in the second functional, once it is predicted to gain under 4 meV more in the first or 8 meV in the second, and that gain is counted. One that runs out of steps may have up to 50 meV left. The size correction (after Kumagai and Oba) uses a static permittivity of 15.6.", "A limit is the Fermi level at which the first of these native defects costs nothing, and says nothing of whether a dopant dissolves or is shallow.", "The remaining notes are on the crystal's structure and ground state.", "The gap in r²SCAN is typically 20 to 30% too narrow, by our tests."], "caution": "Some of these results are doubtful; see the notes after them.", "values": {"host_band_gap_eV": 5.7, "p_type_limit_above_valence_band_eV": 0.75, "n_type_limit_below_conduction_band_eV": -0.29, "growth_for_these_limits": "the best for each doping", "are_only_lower_bounds": true}, "structure": {"cell": {"a": 9.836}, "sites": [["Sc", "8a", 0, 0, 0], ["Sc", "24d", 0.2859, 0, 0.25], ["O", "48e", 0.0955, 0.1415, 0.6312]], "relaxed_in": "r²SCAN", "starting_structure": "a measured one from the Crystallography Open Database"}, "ground_state": {"method": "r²SCAN", "program": "our DFT code", "energy_above_hull_meV_per_atom": 0, "magnetic_order": "none"}, "notes_on_the_results": {"notes": ["Aligned by the mean electrostatic potential, HSE06's valence-band top lies 0.68 eV below r²SCAN's, and its conduction-band bottom 0.57 eV above r²SCAN's, whose gap is 4.45 eV with the supercell's settings. The chemical potentials are bounded by the crystal's competing phases, calculated in our DFT code with r²SCAN at 0 K, and by O₂ at 1000 K and 1 bar, with free energies from CODATA and the NIST-JANAF tables. Any lower form of its own formula is ignored.", "With r²SCAN, VASP also relaxed the defects that come within 0.2 eV of setting a limit in a larger supercell, of 160 atoms whose images lie 13.9 Å apart, and corrected them likewise. That changed their energies by +0.03 eV for the O vacancy (2+), −0.18 eV for interstitial O (2−) and +0.04 eV for the Sc vacancy (3−). The results include those changes, while the structures and the other defects' energies are the first cell's. The first cell alone gave a p-type limit of 0.76 eV and an n-type limit of −0.37 eV. In our tests, doubling the cell once more moved such defects' pinning levels by 0.03 eV on average, either way, and by 0.16 at most.", "p-type limit: 0.75 eV, counted from the valence-band top into the gap. With the Fermi level there, the O vacancy (2+) costs nothing. This is in the growth that favours p-type doping most, with chemical potentials, counted from the elements at 0 K, of −7.99 eV for Sc and −1.10 eV for O, in equilibrium with O₂ gas at 1000 K and 1 bar.", "In that growth, with the Fermi level at the valence-band top, the formation energies, in the order in which the donors would pin it, are −1.49 eV for the O vacancy (2+), −2.15 eV for Sc on O (5+), −1.07 eV for interstitial Sc (3+), 0.74 eV for Sc on O (4+, spin 1/2), 2.69 eV for interstitial Sc (2+, spin 1/2), 4.41 eV for Sc on O (3+), 1.77 eV for the O vacancy (+, spin 1/2), 4.88 eV for O on Sc (2+, spin 3/2), 8.41 eV for Sc on O (2+, spin 1/2), 5.68 eV for O on Sc (+, spin 1) and 13.48 eV for Sc on O (+, spin 1). Around the O vacancy (2+), its 4 nearest Sc (at first 2.08 to 2.16 Å away) move about 0.25 Å outwards.", "n-type limit: −0.29 eV, counted from the conduction-band bottom into the gap, and so inside the band. Only with the Fermi level there would interstitial O (2−) cost nothing. In a gap this wide, the error in that edge leaves it open whether n-type doping is hindered. This is in the growth that favours n-type doping most, with chemical potentials, counted from the elements at 0 K, of 0.00 eV for Sc and −6.43 eV for O, in equilibrium with elemental Sc.", "In that growth, with the Fermi level at the conduction-band bottom, the formation energies, in the order in which the acceptors would pin it, are 0.57 eV for interstitial O (2−), 1.57 eV for the Sc vacancy (3−), 3.46 eV for O on Sc (5−), 6.62 eV for O on Sc (4−, spin 1/2), 5.56 eV for Sc on O (3−), 4.82 eV for Sc on O (2−, spin 1/2), 5.85 eV for the Sc vacancy (2−, spin 1/2), 8.89 eV for O on Sc (3−), 4.69 eV for interstitial O (−, spin 1/2), 4.81 eV for Sc on O (−), 12.50 eV for O on Sc (2−, spin 1/2) and 15.73 eV for O on Sc (−). Where a defect costs more at a greater charge, by these energies it never takes that charge with the Fermi level in the gap. Interstitial O (2−) has 4 Sc at 2.05 to 2.09 Å and 6 O at 2.43 to 2.49 Å.", "HSE06 often falls short in a gap this wide. DD-RSH-CAM, a hybrid whose exact exchange follows the crystal's screening in r²SCAN, puts the band edges 7.2 eV apart, by our DFT code and without spin–orbit coupling. In oxides that is often 0.5 eV or more too wide. With its edges in place of HSE06's, the same defects would give a p-type limit of 1.54 eV and an n-type limit of 0.46 eV. In our tests on four oxides and nitrides, published n-type limits lay within about 0.2 eV of DD-RSH-CAM's, and three p-type ones between the two hybrids'.", "O on Sc (3+) is left out, since it doesn't hold that charge here, and takes electrons from the valence band or from distant atoms. Whether a defect holds a charge was tested only in PBEsol or r²SCAN, so a state that is left out might be held with the Fermi level between r²SCAN's band edge and HSE06's. A hole or an electron in a wide orbital that is made of a band's own states is taken to move with that band's edge from r²SCAN to HSE06. The formation energies above include that change, which is 1.14 eV for Sc on O (3−) and 0.57 eV for Sc on O (2−, spin 1/2).", "A separate study of the O vacancy found a state at a charge of −2 that isn't counted here. In the same growth it would put the n-type limit at 0.05 eV, so the one that is given may be too hopeful.", "The remaining notes are on the crystal's structure and ground state.", "Only estimates put some other structures of this formula higher, so one may still be lower. They rest partly on a stored DFT result in ABINIT's r²SCAN, shifted by a fit to the scale of our DFT code's r²SCAN, and partly on a structure that a learned potential relaxed, and DFT didn't."]}, "run_times": {"this_property": ["Our DFT code, r²SCAN single point (40 atoms, 3×3×3 k-mesh): 9 s on 4 vCPUs (AMD EPYC).", "Our DFT code, HSE06 single point with band energies (40 atoms, 3×3×3 k-mesh, bands at 3 k-points): 2.1 min on 16 vCPUs (AMD EPYC).", "Our DFT code, r²SCAN single point with band energies (40 atoms, 4×4×4 k-mesh, bands at 4 k-points): 6 s on 16 vCPUs (AMD EPYC).", "Our DFT code, r²SCAN DFPT Γ-point phonons, permittivity and Born charges with their ground state (40 atoms, 3×3×3 k-mesh, further k-points of its own for the field's response): 77 s on 16 vCPUs (AMD EPYC).", "pydefect, finite-size charge corrections, 88 runs: 2 to 4 s each on 4 vCPUs, summing to 3.5 min.", "Our DFT code, r²SCAN DFPT permittivity and Born charges with their ground state (40 atoms, 3×3×3 k-mesh, further k-points of its own for the field's response): 35 s on 16 vCPUs (AMD EPYC).", "Our DFT code, RPA@r²SCAN dielectric matrix at one q-point with its ground state (40 atoms, 1 k-point, 1,985 empty bands, 150 eV screening cutoff): 77 s on 16 vCPUs (Intel Xeon).", "Our DFT code, DD-RSH-CAM single point (40 atoms, 3×3×3 k-mesh): 1.9 min on 16 vCPUs (AMD EPYC).", "Our DFT code, DD-RSH-CAM's screened stand-in single point with band energies (40 atoms, 3×3×3 k-mesh, bands at 3 k-points): 4.7 min on 16 vCPUs (Intel Xeon).", "Its runs, timed or not, include those on the perfect crystal, and any on an element, but not those behind its hull of competing phases."]}}